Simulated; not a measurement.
{"formula": "UFe5Sn", "space_group": "Pnma", "property": "Bader charges", "method": {"name": "r²SCAN, with Bader's analysis of the density", "program": "our DFT code", "known_error": "In our tests on over 100 crystals, our DFT code's and VASP's mean charges of an element differed by 0.01 e in the median, and by about 0.3 e at most, in perchlorates, where our DFT code's match a calculation with all the electrons."}, "notes": ["Sites are numbered by element in the order of the structure's list, and are given only where an element's atoms differ by 0.05 e or more.", "A Bader charge is not an oxidation state: in a salt it's usually smaller, and in an alloy it also counts how the atoms share the space.", "Our own script averages the atoms' charges, and gives any maximum of the density on a bond between two like atoms of a non-metal or metalloid to those atoms.", "Electrons between the atoms, as in an electride, count as an atom's unless the density has a maximum there.", "The values leave out spin–orbit coupling.", "The remaining notes are on the crystal's structure and ground state.", "r²SCAN puts the magnetic metals Cr, Fe and Co too low in energy beside many of their compounds, so one that has been made can seem unstable, most of all where that element is among its competing phases.", "A partly filled 5f shell has several states in r²SCAN, and a calculation can end in one that is up to 0.1 eV per atom above the lowest, with another gap and another ranking of the magnetic orders. In our tests, r²SCAN's volumes for metals with moments on uranium ran from 4% too small to 7% too large.", "DFT can miss strong correlation in the 5f bands of uranium, so the real states at the Fermi level may be quite different.", "r²SCAN can give a metal moments that are too large, or that the real one lacks, and can choose the wrong order."], "caution": "The crystal's structure or ground state is in some doubt; see the notes after the results.", "structure": {"cell": {"a": 8.065, "b": 5.019, "c": 10.62}, "sites": [["U", "4c", 0.2532, 0.25, 0.06], ["Fe", "4c", 0.071, 0.25, 0.6108], ["Fe", "4c", 0.3143, 0.25, 0.7525], ["Fe", "4c", 0.4123, 0.25, 0.5194], ["Fe", "8d", 0.0634, 0.4999, 0.8153], ["Sn", "4c", 0.1401, 0.25, 0.3606]], "relaxed_in": "r²SCAN", "starting_structure": "a calculated one from the Materials Project"}, "values": {"mean_charges_e": {"U": 1.21, "Fe": -0.18, "Sn": -0.29}, "charges_of_unlike_sites_e": {"Fe1": -0.2, "Fe2": -0.14, "Fe3": -0.24, "Fe4": -0.17}, "mean_basin_volumes_Å3": {"U": 20.7, "Fe": 13.3, "Sn": 20.5}}, "ground_state": {"method": "r²SCAN", "program": "our DFT code", "energy_above_hull_meV_per_atom": 55, "magnetic_order": "ferrimagnetic"}, "notes_on_the_results": {"notes": ["The remaining notes are on the crystal's structure and ground state.", "The ground state's moments on uranium are the spins alone, without the orbital moments that spin–orbit coupling brings. The real moments on uranium, and their order, may be quite different, and in many such metals they vanish."]}, "run_times": {"this_property": ["Our DFT code, r²SCAN single point with Bader charges (28 atoms, 216 k-points, spin-polarised): 2.8 min on 16 vCPUs (AMD EPYC)."]}}